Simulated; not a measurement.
{"formula": "Ba2LaYS4", "space_group": "P2/m", "property": "relaxed structure and formation energy", "method": {"name": "r²SCAN+rVV10", "program": "dft"}, "notes": ["A learned potential took the relaxation's first steps, and DFT finished it. No distortion of lower symmetry was looked for, except any that an order of spins or orbitals brings, so the crystal may be unstable against one.", "The hull is built from a list of measured and predicted phases of these elements, in the same method. Most of those were relaxed by a learned potential and then loosely by DFT, which in a few left the potential's cell as it was.", "In our tests the cohesive energies of 22 transition metals missed by 0.4 eV per atom on average, and a compound carries its elements' errors in proportion.", "The states at the Fermi level are averaged over about 0.1 eV.", "A label such as Ba1 counts that element's sites, in the structure's order.", "The formation energy is relative to bcc Ba, double hcp La, hcp Y (ferromagnetic in r²SCAN+rVV10, unlike the real metal; the moments lower that metal by about 40 meV per Y atom) and orthorhombic S₈.", "Our list of phases has no other structure of this formula, so none was compared."], "structure": {"cell": {"a": 7.261, "b": 4.179, "c": 7.508, "beta": 108.65}, "sites": [["Ba", "1a", 0, 0, 0], ["Ba", "1e", 0.5, 0.5, 0], ["La", "1f", 0, 0.5, 0.5], ["Y", "1g", 0.5, 0, 0.5], ["S", "2m", 0.2512, 0, 0.7204], ["S", "2n", 0.2718, 0.5, 0.285]], "relaxed_in": "r²SCAN+rVV10", "before_relaxation": {"source": "a calculated one from the Alexandria database", "space_group": "P2/m", "cell": {"a": 7.304, "b": 4.22, "c": 7.561, "beta": 108.76}, "sites": [["Ba", "1a", 0, 0, 0], ["Ba", "1e", 0.5, 0.5, 0], ["La", "1f", 0, 0.5, 0.5], ["Y", "1g", 0.5, 0, 0.5], ["S", "2m", 0.2497, 0, 0.7182], ["S", "2n", 0.2712, 0.5, 0.2865]]}}, "values": {"formation_energy_eV_per_atom": -2.392, "energy_above_hull_meV_per_atom": 29, "cohesive_energy_eV_per_atom": 5.56, "band_gap_eV": 0.0, "states_at_fermi_level_per_eV_per_atom": 0.37, "unenhanced_sommerfeld_coefficient_mJ_per_K2_per_mol_of_atoms": 0.88, "density_g_per_cm3": 4.85, "volume_Å3_per_atom": 26.98, "magnetic_order": "none", "dimensions_of_bonding": 3, "is_polar": false, "nearest_neighbours_Å": {"Y–S": 2.81, "La–S": 2.92, "Ba–S": 3.1}, "neighbours": {"Ba1": "6 S (4 at 3.18 and 2 at 3.19 Å) [BaS₆ octahedron, angles 82 to 98°]", "Ba2": "6 S at 3.10 Å [BaS₆ octahedron, angles 82 to 98°]", "La": "6 S at 2.92 Å [LaS₆ octahedron, angles 84 to 96°]", "Y": "6 S (2 at 2.81 and 4 at 2.83 Å) [YS₆ octahedron, angles 85 to 95°]", "S1": "1 Y at 2.81 Å, 2 La at 2.92 Å and 3 Ba (2 at 3.10 and 1 at 3.19 Å)", "S2": "2 Y at 2.83 Å, 1 La at 2.92 Å and 3 Ba (1 at 3.10 and 2 at 3.18 Å)"}, "lowest_mixture_of_other_formulas": [{"formula": "BaS", "space_group": "Fm-3m", "share_of_atoms": 0.5, "formation_energy_eV_per_atom": -2.448, "structure_is_from": "the Materials Project"}, {"formula": "LaYS2", "space_group": "R-3m", "share_of_atoms": 0.5, "formation_energy_eV_per_atom": -2.393, "structure_is_by_analogy": true}], "energy_above_that_mixture_meV_per_atom": 29}, "notes_on_the_results": {"notes": ["Through its 6 S, Ba1 shares edges with 6 Ba, 4 La and 2 Y, and corners with 6 Y. Through its 6 S, Ba2 shares edges with 6 Ba, 2 La and 4 Y, and corners with 6 La. Through its 6 S, La shares edges with 6 Ba, 2 La and 4 Y, and corners with 6 Ba. Through its 6 S, Y shares edges with 6 Ba, 4 La and 2 Y, and corners with 6 Ba.", "No lower state came from starting with parallel spins."], "on_the_method": {"known_error": "On compounds with a large volume per atom in our tests, it missed measured formation enthalpies by 0.06 eV per atom and volumes by 1.7% on average. Its competing phases and elements may have used any of our builds. Put on one zero, their energies agreed within 0.13 meV per atom in nine of ten, but about one magnetic run in fifty ended in another state."}}, "run_times": {"relaxation_and_ground_state": ["The learned potential PET-MAD, first guess at the structure, which DFT may not use (8 atoms): 13 s on 4 vCPUs (AMD EPYC).", "r²SCAN+rVV10 single point, 2 runs (8 atoms): 10 s (144 k-points, light settings) and 15 s (48 k-points, spin-polarised) on 4 vCPUs (AMD EPYC).", "r²SCAN+rVV10 single point, 3 runs (8 atoms): from 6 s to 11 s (both of those: 144 k-points, spin-polarised, light settings) on 16 vCPUs (AMD EPYC), summing to 26 s.", "r²SCAN+rVV10 relaxation, 2 runs (8 atoms): 9 s (168 k-points, 5 steps) and 14 s (384 k-points, 4 steps) on 16 vCPUs (AMD EPYC).", "r²SCAN+rVV10 single point with band energies (8 atoms, 240 k-points, bands at 299 k-points): 11 s on 16 vCPUs (AMD EPYC).", "Together these used 19 vCPU-minutes."]}}